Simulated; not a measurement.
{"formula": "Ba3HoRu2O9", "space_group": "P6_3/mmc", "property": "refractive index and optical absorption", "method": {"name": "r²SCAN by independent particles, moved to HSE06's gap, without excitons, local fields, phonons or spin–orbit coupling", "program": "our DFT code", "known_error": "We have no test on magnets or with 4f electrons held in the core, and in our tests on 54 other crystals with direct gaps over 1.2 eV, it missed the refractive index measured below the gap by 3% on average."}, "notes": ["The onsets share the error of HSE06's gap. In our one test on a magnet of a 4d or 5d metal HSE06's gap was about 2 eV wider than the measured one, and in 44 magnetic insulators of 3d metals it missed by 0.7 eV on average.", "The remaining notes are on the crystal's structure and ground state.", "Ho is calculated as trivalent, with its 4f electrons held in the core, so their moment and levels are left out. Its PAW file is pslibrary's, regenerated with an added f projector that was set by agreement with VASP.", "r²SCAN can choose the wrong magnetic order, or give one to a crystal that really has none."], "caution": "Some of these results are doubtful; see the notes after them.", "values": {"refractive_index_at_long_wavelengths": 2.44, "electronic_permittivity": 5.94, "refractive_index_at_589_nm": 2.33, "refractive_index_at_589_nm_by_polarisation": {"across c": 2.03, "along c": 2.83}, "birefringence_at_long_wavelengths": 0.346, "birefringence_at_589_nm": 0.795, "abbe_number": null, "onset_of_direct_absorption_at_1_per_μm_eV": 1.7, "onset_above_band_gap_eV": 0.1, "onset_of_direct_absorption_at_10_per_μm_eV": 1.89, "direct_absorption_at_589_nm_per_μm": 3.4, "efficiency_of_an_ideal_solar_cell_0.5_μm_thick_by_direct_absorption_percent": 25.9}, "structure": {"cell": {"a": 5.903, "c": 14.422}, "sites": [["Ba", "2b", 0, 0, 0.25], ["Ba", "4f", "1/3", "2/3", 0.0974], ["Ho", "2a", 0, 0, 0], ["Ru", "4f", "1/3", "2/3", 0.6615], ["O", "6h", 0.5111, 0.0222, 0.25], ["O", "12k", 0.1754, 0.3508, 0.5881]], "relaxed_in": "r²SCAN", "starting_structure": "a measured one from the Crystallography Open Database"}, "ground_state": {"method": "r²SCAN", "program": "our DFT code", "energy_above_hull_meV_per_atom": 0, "magnetic_order_without_4f_moments": "antiferromagnetic"}, "notes_on_the_results": {"notes": ["Every transition is moved up by 0.89 eV, which makes the least direct gap 1.70 eV, as in HSE06. The band gap in HSE06 is 1.60 eV, and without phonons nothing is absorbed between the two.", "The transition across r²SCAN's least direct gap, at L, is weak: its Kane energy 2|p|²/m is 0.03 eV, as a mean over polarisations (0.00 across c and 0.10 along c). No transition at that point up to 3.0 eV higher has a mean Kane energy of 1 eV.", "The polarisations' onsets lie close together: their spread, from where one reaches 1 per μm to where all do, is 0.05 eV.", "Up to 9 eV, the mean ε₂, smoothed, has 6 peaks, of which the lowest in energy and the most prominent are 3.1 at 1.9 eV, 5.7 at 2.5 eV, 3.0 at 3.9 eV and 6.2 at 6.3 eV.", "Light of 589 nm lies above the direct gap, so the index there is the real part of a complex one, which we haven't tested and which can change fast with the wavelength. The mean index doesn't rise from 656 nm to 486, where it is 3.14 and 1.30, so it has no Abbe number.", "Sunlight (AM1.5G) offers 25.4 mA/cm² above the band gap of 1.60 eV, of which a film 500 nm thick on a mirror, with no reflection at its front, absorbs 21.7 by direct transitions. With only the radiative loss of a perfect absorber with that gap, a film's efficiency would be 25.9%. That is as uncertain as the absorption near the edge.", "The shift exceeds the gap that it corrects, so the strength of the absorption near the edge is uncertain. Where that absorption is strong, the index is uncertain too, even at long wavelengths. In a magnet one shift for all transitions is crude, and those within an ion's own shell, which colour many such crystals, are missing. The 4f electrons of Ho are held in the core, so every transition from or to them is missing, and the real crystal can absorb light below these onsets.", "The remaining notes are on the crystal's structure and ground state.", "Without a U, the gap in r²SCAN of a compound with moments on an open d shell can be several times too narrow.", "The ground state leaves out spin–orbit coupling, which is strong on Ru, and can change or remove the moments, and with them the order and any gap."]}, "run_times": {"this_property": ["Our DFT code, HSE06 single point with band energies (30 atoms, 32 k-points, bands at 3 k-points, spin-polarised): 12 min on 16 vCPUs (AMD EPYC).", "Our DFT code, r²SCAN single point with independent-particle optics, 2 runs (30 atoms, 147 k-points, spin-polarised): 70 s (1 k-point for the optics, 99 empty bands) and 31 min (152 empty bands) on 16 vCPUs (AMD EPYC).", "Together these used 12 vCPU-hours."]}}